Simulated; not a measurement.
{"formula": "HgCr2S4", "space_group": "Fd-3m", "property": "relaxed structure and ground state", "method": {"name": "r²SCANh", "program": "dft", "in_general": "The crystal is relaxed with density functional theory in a plane-wave PAW code, using r²SCANh, a hybrid of r²SCAN with a tenth of exact exchange, with spin. DFT starts from a learned potential's guess (PET-MAD or PET-OMat) where that lies near the starting structure, and from the starting structure too where the guess goes far. A few collinear magnetic orders are tried wherever a moment survives, and the relaxation keeps the starting symmetry unless such an order lowers it. All this is at 0 K, for perfectly ordered crystals, without zero-point energy, spin–orbit coupling, a Hubbard U or long-range dispersion forces. Here r²SCAN relaxes each crystal first and searches its magnetic orders. r²SCANh then relaxes it again on a coarser k-mesh, and its energy is corrected to the usual mesh by the change that r²SCAN shows between the two. That leaves an error of about 2 meV per atom in an insulator, and up to 20 in a metal. Where both functionals give a crystal no moments and a gap of over 0.15 eV, and r²SCAN shows that the coarser mesh displaces its structure, that is corrected in the same way."}, "caution": "Some of these results are doubtful; see the notes after them.", "structure": {"origin_choice": 2, "cell": {"a": 10.289}, "sites": [["Hg", "8a", 0.125, 0.125, 0.125], ["Cr", "16d", 0.5, 0.5, 0.5], ["S", "32e", 0.2656, 0.2656, 0.2656]], "relaxed_in": "r²SCANh", "starting_structure": "a calculated one from the Materials Project", "before_relaxation": {"space_group": "Fd-3m", "origin_choice": 2, "cell": {"a": 10.3}, "sites": [["Hg", "8a", 0.125, 0.125, 0.125], ["Cr", "16d", 0.5, 0.5, 0.5], ["S", "32e", 0.2659, 0.2659, 0.2659]]}}, "values": {"volume_Å3_per_atom": 19.45, "density_g_per_cm3": 5.28, "formation_energy_eV_per_atom": -0.916, "band_gap_eV": 1.02, "least_direct_gap_eV": 1.13, "magnetic_order": "ferromagnetic", "net_spin_moment_μB_per_formula_unit": 6.0, "largest_atomic_spin_moment_μB": 2.85}, "notes_on_the_results": {"notes": ["Relaxed HgCr₂S₄: space group Fd-3m, 14 atoms in the primitive cell, 19.45 Å³ per atom, 5.28 g/cm³", "Neighbours: Hg has 4 S at 2.51 Å [HgS₄ tetrahedron]. Cr has 6 S at 2.42 Å [CrS₆ octahedron, angles 82 to 98°]. S has 3 Cr at 2.42 Å and 1 Hg at 2.51 Å. The shortest Cr–Cr distance is 3.64 Å.", "Formation energy: −0.916 eV per atom, from bcc Hg (space group Im-3m; r²SCANh puts this form 12 meV per atom lower than α-Hg), antiferromagnetic bcc Cr (space group Im-3m) and orthorhombic S₈ (space group Fddd).", "Magnetism: ferromagnetic, with a net moment of 6.00 μB per formula unit (μ₀M = 0.514 T). The moments within atomic spheres, whose radii are about 0.4 of each atom's shortest bond and so grow with it, are Cr 2.85, S −0.08 μB. r²SCAN searched the magnetic orders from six collinear starts, and its best with opposed spins was then relaxed in r²SCANh too. In r²SCANh that lies 13.6 meV per Cr above parallel spins. In r²SCAN itself, the best order with opposed spins lies 12.2 meV per Cr above parallel spins.", "r²SCAN had relaxed the crystal to 19.49 Å³ per atom.", "In our tests HSE06 gave gaps of over 1 eV to several magnetic chalcogenides of V to Ni that may really be metals. So this one's gap may be false too, and its energy and structure are less sure than usual.", "Band gap (r²SCANh): 1.02 eV, from the top of the valence bands at Γ in the majority spin to the bottom of the conduction bands at Γ in the other. The least direct gap within one spin is 1.13 eV, at Γ. On this structure r²SCAN's gap is 0.43 eV, from a point near k = (0.22, 0.22, 0) to Γ, and its least direct gap within one spin is 0.50 eV. Here k is in the reciprocal axes of the conventional cell."], "on_the_method": {"caveats": ["In our tests HSE06 gave gaps of over 1 eV to several magnetic chalcogenides of V to Ni that may really be metals. So this one's gap may be false too, and its energy and structure are less sure than usual."]}}, "run_times": {"this_calculation": ["r²SCAN single point, 13 runs: from 4 s (14 atoms, 4×4×4 k-mesh, light settings) to 88 s (28 atoms, 108 k-points, spin-polarised) on 4 vCPUs, summing to 5.2 min.", "r²SCAN single point (28 atoms, 108 k-points, spin-polarised): 23 s on 16 vCPUs (Intel Xeon).", "r²SCAN relaxation, 2 runs (spin-polarised): 15 s (14 atoms, 4×4×4 k-mesh, 5 steps) and 29 s (28 atoms, 25 k-points, 4 steps) on 4 vCPUs.", "r²SCANh single point, 2 runs (14 atoms, spin-polarised): 13 s (3×3×3 k-mesh) and 37 s (4×4×4 k-mesh) on 16 vCPUs (AMD EPYC).", "r²SCANh single point (28 atoms, 32 k-points, spin-polarised): 98 s on 32 vCPUs (AMD EPYC).", "PBEsol+U single point, 2 runs (spin-polarised): 5 s (14 atoms, 2×2×2 k-mesh) and 8 s (28 atoms, 4 k-points) on 4 vCPUs (AMD EPYC).", "r²SCANh single point (14 atoms, 4×4×4 k-mesh, spin-polarised): 59 s on 16 vCPUs (AMD EPYC).", "r²SCANh single point (28 atoms, 32 k-points, spin-polarised): 5.3 min on 32 vCPUs (AMD EPYC).", "r²SCANh relaxation (14 atoms, 4×4×4 k-mesh, spin-polarised, 4 steps): 75 s on 16 vCPUs (AMD EPYC).", "r²SCANh relaxation (28 atoms, 32 k-points, spin-polarised, 4 steps): 2.3 min on 32 vCPUs (AMD EPYC).", "r²SCAN single point with band energies (14 atoms, 5×5×5 k-mesh, bands at 33 k-points, spin-polarised): 6 s on 16 vCPUs (AMD EPYC).", "r²SCAN single point with band energies (14 atoms, 5×5×5 k-mesh, bands at 11 k-points, spin-polarised): 16 s on 4 vCPUs (Intel Xeon).", "r²SCANh single point with band energies (14 atoms, 3×3×3 k-mesh, bands at 1 k-point, spin-polarised): 17 s on 16 vCPUs (AMD EPYC).", "Together these used 6.4 vCPU-hours."]}}